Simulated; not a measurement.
{"series": "Responses to fields and strains: GaN with 8 Mg on cation sites and 8 Zr on cation sites, in a cell of 48 formula units, as a film", "what_changes": "the strain", "about": "These values are gathered from the members' own records, and the series may have further members that aren't given here. A pair of members is compared in the methods that have both. The methods disagree on it if two put it in opposite orders, each by more than any stated margin, and it's otherwise too close to tell if one is within that margin. Signs are counted likewise. A percentage is null where the mean size is within the margin. Agreement between methods doesn't show that they're right.", "quantities": [{"quantity": "the wurtzite phase's static permittivity along c", "methods_and_checks": ["DFT, for one domain at 0 K, from structures that the learned potential PET-MAD proposed. Each functional has its own relaxations. Against measurements, the static permittivity of stress-free cells in r²SCAN+rVV10 had errors of +0 to +1% (2 values) in GaN."], "members": [{"member": "-2%", "r²SCAN+rVV10": 12.44, "r²SCAN": 12.44, "PBEsol": 13.14, "LDA": 12.93}, {"member": "0%", "r²SCAN+rVV10": 13.51, "r²SCAN": 13.47, "PBEsol": 14.3, "LDA": 14.11}, {"member": "2%", "r²SCAN+rVV10": 14.97, "r²SCAN": 14.87, "PBEsol": 15.99, "LDA": 15.79}], "agreement": {"margin": 0.05, "all methods": {"on_each_member's_sign": {"agree": 3, "disagree": 0}, "on_each_pair's_order": {"agree": 3, "disagree": 0}}, "r²SCAN against r²SCAN+rVV10": {"on_each_member's_sign": {"agree": 3, "disagree": 0}, "on_each_pair's_order": {"agree": 3, "disagree": 0}, "mean_difference": -0.0467, "mean_absolute_difference_as_percent_of_the_mean_size": 0.3, "mean_absolute_difference_in_changes_between_members_as_percent_of_their_mean_size": 4.0}, "PBEsol against r²SCAN+rVV10": {"on_each_member's_sign": {"agree": 3, "disagree": 0}, "on_each_pair's_order": {"agree": 3, "disagree": 0}, "mean_difference": 0.837, "mean_absolute_difference_as_percent_of_the_mean_size": 6.1, "mean_absolute_difference_in_changes_between_members_as_percent_of_their_mean_size": 12.6}, "LDA against r²SCAN+rVV10": {"on_each_member's_sign": {"agree": 3, "disagree": 0}, "on_each_pair's_order": {"agree": 3, "disagree": 0}, "mean_difference": 0.637, "mean_absolute_difference_as_percent_of_the_mean_size": 4.7, "mean_absolute_difference_in_changes_between_members_as_percent_of_their_mean_size": 13.0}}}, {"quantity": "the wurtzite phase's e33, in C/m²", "methods_and_checks": ["DFT, for one domain at 0 K, from structures that the learned potential PET-MAD proposed. Each functional has its own relaxations. This quantity wasn't checked against measurements in GaN."], "members": [{"member": "-2%", "r²SCAN+rVV10": 1.26, "r²SCAN": 1.15, "PBEsol": 1.19, "LDA": 1.37}, {"member": "0%", "r²SCAN+rVV10": 1.83, "r²SCAN": 1.71, "PBEsol": 1.79, "LDA": 1.97}, {"member": "2%", "r²SCAN+rVV10": 2.43, "r²SCAN": 2.31, "PBEsol": 2.46, "LDA": 2.62}], "agreement": {"margin": 0.015, "all methods": {"on_each_member's_sign": {"agree": 3, "disagree": 0}, "on_each_pair's_order": {"agree": 3, "disagree": 0}}, "r²SCAN against r²SCAN+rVV10": {"on_each_member's_sign": {"agree": 3, "disagree": 0}, "on_each_pair's_order": {"agree": 3, "disagree": 0}, "mean_difference": -0.117, "mean_absolute_difference_as_percent_of_the_mean_size": 6.3, "mean_absolute_difference_in_changes_between_members_as_percent_of_their_mean_size": 0.9}, "PBEsol against r²SCAN+rVV10": {"on_each_member's_sign": {"agree": 3, "disagree": 0}, "on_each_pair's_order": {"agree": 3, "disagree": 0}, "mean_difference": -0.0267, "mean_absolute_difference_as_percent_of_the_mean_size": 2.5, "mean_absolute_difference_in_changes_between_members_as_percent_of_their_mean_size": 8.5}, "LDA against r²SCAN+rVV10": {"on_each_member's_sign": {"agree": 3, "disagree": 0}, "on_each_pair's_order": {"agree": 3, "disagree": 0}, "mean_difference": 0.147, "mean_absolute_difference_as_percent_of_the_mean_size": 8.0, "mean_absolute_difference_in_changes_between_members_as_percent_of_their_mean_size": 6.8}}}, {"quantity": "the wurtzite phase's d33 with its plane clamped, in pm/V", "methods_and_checks": ["DFT, for one domain at 0 K, from structures that the learned potential PET-MAD proposed. Each functional has its own relaxations. This quantity wasn't checked against measurements in GaN."], "members": [{"member": "-2%", "r²SCAN+rVV10": 4.35, "r²SCAN": 3.97, "PBEsol": 4.35, "LDA": 4.78}, {"member": "0%", "r²SCAN+rVV10": 7.48, "r²SCAN": 6.97, "PBEsol": 7.81, "LDA": 8.19}, {"member": "2%", "r²SCAN+rVV10": 11.81, "r²SCAN": 11.18, "PBEsol": 12.95, "LDA": 13.08}], "agreement": {"margin": 0.05, "all methods": {"on_each_member's_sign": {"agree": 3, "disagree": 0}, "on_each_pair's_order": {"agree": 3, "disagree": 0}}, "r²SCAN against r²SCAN+rVV10": {"on_each_member's_sign": {"agree": 3, "disagree": 0}, "on_each_pair's_order": {"agree": 3, "disagree": 0}, "mean_difference": -0.507, "mean_absolute_difference_as_percent_of_the_mean_size": 6.4, "mean_absolute_difference_in_changes_between_members_as_percent_of_their_mean_size": 3.4}, "PBEsol against r²SCAN+rVV10": {"on_each_member's_sign": {"agree": 3, "disagree": 0}, "on_each_pair's_order": {"agree": 3, "disagree": 0}, "mean_difference": 0.49, "mean_absolute_difference_as_percent_of_the_mean_size": 6.2, "mean_absolute_difference_in_changes_between_members_as_percent_of_their_mean_size": 15.3}, "LDA against r²SCAN+rVV10": {"on_each_member's_sign": {"agree": 3, "disagree": 0}, "on_each_pair's_order": {"agree": 3, "disagree": 0}, "mean_difference": 0.803, "mean_absolute_difference_as_percent_of_the_mean_size": 10.2, "mean_absolute_difference_in_changes_between_members_as_percent_of_their_mean_size": 11.3}}}, {"quantity": "the wurtzite phase's thickness coupling kt², in %", "methods_and_checks": ["DFT, for one domain at 0 K, from structures that the learned potential PET-MAD proposed. Each functional has its own relaxations. This quantity wasn't checked against measurements in GaN."], "members": [{"member": "-2%", "r²SCAN+rVV10": 4.7, "r²SCAN": 4.0, "PBEsol": 4.3, "LDA": 5.4}, {"member": "0%", "r²SCAN+rVV10": 10.3, "r²SCAN": 9.1, "PBEsol": 10.0, "LDA": 11.4}, {"member": "2%", "r²SCAN+rVV10": 17.8, "r²SCAN": 16.4, "PBEsol": 18.3, "LDA": 19.7}], "agreement": {"margin": 0.15, "all methods": {"on_each_member's_sign": {"agree": 3, "disagree": 0}, "on_each_pair's_order": {"agree": 3, "disagree": 0}}, "r²SCAN against r²SCAN+rVV10": {"on_each_member's_sign": {"agree": 3, "disagree": 0}, "on_each_pair's_order": {"agree": 3, "disagree": 0}, "mean_difference": -1.1, "mean_absolute_difference_as_percent_of_the_mean_size": 10.1, "mean_absolute_difference_in_changes_between_members_as_percent_of_their_mean_size": 5.3}, "PBEsol against r²SCAN+rVV10": {"on_each_member's_sign": {"agree": 3, "disagree": 0}, "on_each_pair's_order": {"agree": 3, "disagree": 0}, "mean_difference": -0.0667, "mean_absolute_difference_as_percent_of_the_mean_size": 3.7, "mean_absolute_difference_in_changes_between_members_as_percent_of_their_mean_size": 6.9}, "LDA against r²SCAN+rVV10": {"on_each_member's_sign": {"agree": 3, "disagree": 0}, "on_each_pair's_order": {"agree": 3, "disagree": 0}, "mean_difference": 1.23, "mean_absolute_difference_as_percent_of_the_mean_size": 11.3, "mean_absolute_difference_in_changes_between_members_as_percent_of_their_mean_size": 9.2}}}, {"quantity": "the wurtzite phase's C33, in GPa", "methods_and_checks": ["DFT, for one domain at 0 K, from structures that the learned potential PET-MAD proposed. Each functional has its own relaxations. Against measurements, the stiffness of stress-free cells in r²SCAN+rVV10 had errors of −2 to +5% (5 values) in GaN."], "members": [{"member": "-2%", "r²SCAN+rVV10": 290.0, "r²SCAN": 289.0, "PBEsol": 274.0, "LDA": 287.0}, {"member": "0%", "r²SCAN+rVV10": 245.0, "r²SCAN": 245.0, "PBEsol": 230.0, "LDA": 241.0}, {"member": "2%", "r²SCAN+rVV10": 206.0, "r²SCAN": 206.0, "PBEsol": 190.0, "LDA": 200.0}], "agreement": {"margin": 1.5, "all methods": {"on_each_member's_sign": {"agree": 3, "disagree": 0}, "on_each_pair's_order": {"agree": 3, "disagree": 0}}, "r²SCAN against r²SCAN+rVV10": {"on_each_member's_sign": {"agree": 3, "disagree": 0}, "on_each_pair's_order": {"agree": 3, "disagree": 0}, "mean_difference": -0.333, "mean_absolute_difference_as_percent_of_the_mean_size": 0.1, "mean_absolute_difference_in_changes_between_members_as_percent_of_their_mean_size": 1.2}, "PBEsol against r²SCAN+rVV10": {"on_each_member's_sign": {"agree": 3, "disagree": 0}, "on_each_pair's_order": {"agree": 3, "disagree": 0}, "mean_difference": -15.7, "mean_absolute_difference_as_percent_of_the_mean_size": 6.3, "mean_absolute_difference_in_changes_between_members_as_percent_of_their_mean_size": 1.2}, "LDA against r²SCAN+rVV10": {"on_each_member's_sign": {"agree": 3, "disagree": 0}, "on_each_pair's_order": {"agree": 3, "disagree": 0}, "mean_difference": -4.33, "mean_absolute_difference_as_percent_of_the_mean_size": 1.8, "mean_absolute_difference_in_changes_between_members_as_percent_of_their_mean_size": 3.6}}}]}